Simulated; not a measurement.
{"material": "amorphous SiO₂/largely crystalline HfO₂ with an oxide layer of 50% Sr and 50% Zr", "family": "dipole layers between amorphous silica and largely crystalline hafnia", "design": {"dopant": "Zr", "codopant": "Sr", "share": 50}, "added_cations_1e14_per_cm2": {"Sr": 3.63, "Zr": 3.63}, "method": "Learned potentials made this structure. NEP89 quenched the two films, and PET-MAD relaxed them, and then, with every mass set to 25 u, melted the middle of the stack at 5000 K, held it at 3200 K for 4.5 ps, cooled it to 1400 K in 9 ps and then to 100 K, and relaxed it. r²SCAN at 500 eV (PAW, Γ point, dipole correction) then relaxed it for up to 12 steps, towards 0.12 eV/Å. Atoms tagged 0 stayed where the potentials put them, and those tagged 2 moved as one body. The undoped stacks' and crystalline oxides' values were calculated beforehand in the DFT code, with the same PAW files. A threshold shift is the vacuum step of a blank, which is the same stack with a layer of HfO₂, less this stack's.", "check_against_measurements": "This method missed its check: for six elements, differences between mean shifts were 0.32 V off, where 0.25 was allowed and predicting no change gives 0.44. That supports a large change's direction, and not its size. The other quantities are unchecked. Measured with Sr alone, in other stacks: the most negative of five caps of unknown dose (Kirsch et al., Applied Physics Letters, 2008), whose shifts were 0.25 to 0.6 V in size (Sivasubramani et al., VLSI Symposium 2007). No measured shift was compared for Zr.", "limits": "There is no silicon channel, gate metal or fixed charge, and the layer was put at the interface by hand. The potentials have no explicit long-range electrostatics. PET-MAD's energies favour large dipoles more than r²SCAN's do, so it probably exaggerates differences between layers. The slab's free faces can set its gap. The melt's height is fixed by an assumed volume for each oxide, which the added thickness mostly repeats.", "note": "This is one small glass. Its step scatters from glass to glass by 0.6 to 1.2 V, depending on the layer, so only the mean of many is a prediction. A state's shares are as the DFT code divides it among the atoms, and another division would give other shares.", "zero_of_the_shifts": "The blank only adds HfO₂ to HfO₂, which should shift nothing, yet its vacuum step lies 0.26 ± 0.05 V from that of the stack with no layer, for an unknown cause. So the zero of these shifts is unsure by about that much, and those from the blank were mostly more negative than the measured ones.", "threshold_shift_of_all_cells_V": {"mean": -0.602, "standard_error": 0.078, "cells": 128, "mean_from_the_stack_with_no_layer": -0.338}, "r2SCAN": {"vacuum_step_hafnia_less_silica_eV": 0.692, "slab_gap_eV": 3.883, "highest_filled_state_shares": {"Si": 0.0, "O": 0.94, "Hf": 0.06, "Sr": 0.0, "Zr": 0.0}, "lowest_empty_state_shares": {"Si": 0.01, "O": 0.39, "Hf": 0.16, "Sr": 0.07, "Zr": 0.37}, "threshold_shift_V": -1.088, "largest_force_left_eV_per_angstrom": 0.117, "dopants": {"Sr": {"effective_coordination_number": 5.54, "oxygen_bond_angstrom": 2.545, "share_of_its_oxygens_on_Si": 0.52, "share_of_its_oxygens_on_Hf": 0.48}, "Zr": {"effective_coordination_number": 5.48, "oxygen_bond_angstrom": 2.092, "share_of_its_oxygens_on_Si": 0.29, "share_of_its_oxygens_on_Hf": 0.71}}, "Si_O_Si_bridges": 44, "oxygens_on_one_Si": 9, "O_O_bonds": 0}, "structure_from_the_learned_potentials": {"cell_angstrom": [10.5, 10.5, 30.0], "elements": "Si O O Si Si Si Si O O Si Si O Si O O O O O O Si O O Si O O O O Si O Si O Si O O O O O O Si O O O Si O Si O Si Si O Si O Si Si O O Si O O O O O O O Si O Si O O O O O O O O O O Hf O O O O O O Hf Hf O Hf Hf Hf Hf O Hf O O Hf Hf Hf O O O O O O Hf Hf O O O O O O O Hf O O Hf O O O O O Hf O Hf O O O O O O O Hf O Hf O Hf Hf O O O Hf O Hf Hf O Sr O Sr O O O O Zr O Zr O Sr O Sr Zr O O Zr O", "tags": "11100111110010101000110110011010100010101011100001110010100110110111010111121121121111111211121121112122112111212211122121112212122112112111221111111111111111111111", "positions_angstrom": [[10.37, 1.591, 12.828], [3.241, 5.141, 10.295], [5.982, 6.793, 12.114], [3.596, 3.694, 6.622], [5.059, 10.08, 8.442], [8.802, 3.417, 11.926], [2.568, 6.252, 11.2], [10.241, 3.928, 16.105], [10.297, 10.364, 12.448], [4.663, 7.327, 12.885], [6.963, 6.134, 8.21], [6.933, 4.547, 8.5], [0.321, 9.829, 11.006], [4.485, 0.013, 5.232], [8.716, 3.824, 10.37], [4.47, 0.942, 7.746], [1.339, 1.758, 12.126], [0.477, 1.61, 7.889], [4.698, 9.013, 7.294], [1.615, 8.083, 7.081], [4.65, 2.276, 15.593], [10.247, 6.071, 9.336], [4.222, 6.594, 6.575], [1.959, 9.986, 10.907], [10.191, 3.534, 12.767], [10.227, 4.294, 7.231], [6.672, 10.283, 8.609], [3.278, 9.1, 10.819], [3.943, 0.867, 12.509], [5.058, 1.201, 6.229], [7.624, 4.235, 12.664], [3.952, 9.093, 5.831], [10.116, 0.067, 9.754], [4.401, 7.62, 5.294], [2.312, 8.982, 5.872], [0.42, 6.954, 7.009], [3.381, 6.334, 12.62], [8.428, 6.353, 7.507], [3.029, 3.75, 9.511], [5.656, 6.439, 7.318], [10.405, 1.508, 14.473], [4.059, 3.789, 8.17], [2.919, 2.062, 12.143], [3.288, 2.602, 10.636], [7.381, 3.328, 9.491], [4.502, 2.638, 5.778], [7.608, 0.792, 7.71], [0.862, 3.185, 7.706], [8.03, 2.126, 8.581], [7.259, 7.358, 11.179], [5.049, 10.029, 16.158], [10.168, 6.701, 10.801], [9.959, 5.845, 7.748], [2.048, 3.235, 6.606], [10.493, 8.268, 10.863], [10.395, 0.1, 8.143], [6.908, 7.022, 9.607], [1.39, 3.783, 9.133], [3.802, 5.15, 5.974], [2.806, 7.627, 10.374], [4.422, 9.768, 9.883], [8.996, 0.065, 7.281], [3.317, 4.558, 15.519], [4.113, 3.465, 14.623], [0.916, 9.347, 7.882], [6.96, 4.064, 14.103], [6.283, 2.728, 10.439], [7.438, 8.874, 11.634], [6.688, 1.162, 6.394], [0.98, 6.045, 11.622], [2.917, 7.122, 7.49], [8.706, 6.549, 11.507], [4.053, 10.47, 20.857], [1.534, 3.536, 19.988], [9.26, 10.252, 19.844], [6.77, 0.315, 24.768], [5.831, 8.475, 17.215], [1.546, 5.576, 17.804], [8.699, 6.092, 23.128], [9.222, 7.59, 21.066], [1.432, 0.682, 20.622], [9.964, 4.051, 22.387], [6.186, 0.226, 13.98], [9.146, 2.344, 15.839], [0.706, 7.831, 16.753], [4.112, 8.804, 12.218], [9.124, 10.168, 17.919], [5.692, 6.041, 19.701], [0.252, 2.351, 21.226], [5.297, 5.892, 23.638], [0.363, 9.727, 16.658], [5.587, 2.352, 21.868], [5.8, 4.34, 18.708], [3.61, 9.483, 23.596], [2.0, 6.682, 19.754], [10.353, 5.962, 21.977], [7.636, 7.67, 22.422], [7.626, 5.217, 20.21], [2.591, 0.168, 14.959], [6.548, 1.884, 19.942], [6.682, 4.893, 24.612], [0.135, 5.822, 19.927], [0.402, 7.592, 22.892], [5.53, 9.934, 23.578], [8.786, 6.644, 19.357], [6.8, 8.414, 20.678], [7.443, 2.758, 22.678], [5.942, 6.287, 21.78], [4.745, 9.087, 18.891], [3.184, 7.844, 21.006], [2.021, 2.555, 22.513], [9.926, 6.944, 15.415], [2.774, 0.626, 22.34], [6.095, 7.962, 23.748], [7.055, 7.008, 18.318], [8.277, 6.41, 16.38], [7.484, 2.452, 17.25], [6.415, 0.347, 21.961], [4.655, 4.178, 22.615], [9.537, 2.97, 19.638], [3.543, 6.623, 24.14], [2.957, 4.046, 21.49], [3.658, 5.455, 19.891], [7.559, 3.37, 19.045], [8.578, 9.349, 23.039], [9.922, 0.883, 22.483], [10.128, 1.508, 17.443], [8.934, 2.479, 24.717], [2.376, 7.868, 18.095], [1.87, 5.718, 22.105], [4.49, 1.369, 23.164], [3.161, 6.127, 16.7], [8.301, 0.305, 15.898], [8.212, 1.007, 23.598], [8.793, 1.759, 12.137], [10.271, 9.471, 21.59], [8.336, 4.134, 23.813], [1.863, 2.821, 17.213], [4.081, 2.646, 20.62], [4.819, 6.736, 17.47], [2.493, 7.75, 22.896], [1.488, 9.682, 22.644], [2.731, 9.628, 19.558], [0.388, 3.84, 18.179], [7.056, 9.997, 18.088], [6.408, 0.662, 11.456], [7.478, 5.155, 15.154], [8.402, 9.242, 13.939], [2.73, 0.379, 18.004], [0.996, 8.557, 20.066], [2.097, 7.16, 15.459], [5.371, 4.198, 13.93], [6.128, 10.118, 20.018], [4.755, 7.908, 14.372], [6.409, 1.04, 15.855], [9.446, 7.964, 17.88], [3.976, 2.709, 18.306], [7.281, 8.039, 15.854], [0.947, 5.046, 14.212], [4.245, 10.009, 14.159], [3.059, 3.153, 13.4], [8.995, 5.125, 17.932], [1.594, 0.941, 16.513], [7.416, 2.597, 14.657]]}, "structure_after_r2SCAN": {"cell_angstrom": [10.5, 10.5, 30.0], "elements": "Si O O Si Si Si Si O O Si Si O Si O O O O O O Si O O Si O O O O Si O Si O Si O O O O O O Si O O O Si O Si O Si Si O Si O Si Si O O Si O O O O O O O Si O Si O O O O O O O O O O Hf O O O O O O Hf Hf O Hf Hf Hf Hf O Hf O O Hf Hf Hf O O O O O O Hf Hf O O O O O O O Hf O O Hf O O O O O Hf O Hf O O O O O O O Hf O Hf O Hf Hf O O O Hf O Hf Hf O Sr O Sr O O O O Zr O Zr O Sr O Sr Zr O O Zr O", "tags": "11100111110010101000110110011010100010101011100001110010100110110111010111121121121111111211121121112122112111212211122121112212122112112111221111111111111111111111", "positions_angstrom": [[10.406, 1.637, 12.721], [3.246, 5.133, 10.276], [6.016, 6.82, 12.153], [3.596, 3.694, 6.622], [5.059, 10.08, 8.442], [8.838, 3.429, 11.833], [2.581, 6.247, 11.175], [10.025, 4.082, 15.843], [10.319, 10.389, 12.417], [4.662, 7.3, 12.905], [6.963, 6.134, 8.21], [6.933, 4.547, 8.5], [0.347, 9.839, 10.99], [4.485, 0.013, 5.232], [8.78, 3.845, 10.28], [4.47, 0.942, 7.746], [1.331, 1.73, 11.926], [0.477, 1.61, 7.889], [4.698, 9.013, 7.294], [1.615, 8.083, 7.081], [4.616, 2.326, 15.427], [10.262, 6.091, 9.322], [4.222, 6.594, 6.575], [1.98, 9.959, 10.874], [10.257, 3.515, 12.623], [10.227, 4.294, 7.231], [6.672, 10.283, 8.609], [3.297, 9.075, 10.807], [3.944, 0.862, 12.389], [5.058, 1.201, 6.229], [7.731, 4.324, 12.583], [3.952, 9.093, 5.831], [10.123, 0.071, 9.745], [4.401, 7.62, 5.294], [2.312, 8.982, 5.872], [0.42, 6.954, 7.009], [3.398, 6.308, 12.584], [8.428, 6.353, 7.507], [3.029, 3.752, 9.492], [5.656, 6.439, 7.318], [10.488, 1.604, 14.365], [4.059, 3.789, 8.17], [2.903, 2.039, 12.043], [3.332, 2.584, 10.56], [7.409, 3.346, 9.482], [4.502, 2.638, 5.778], [7.608, 0.792, 7.71], [0.862, 3.185, 7.706], [8.03, 2.126, 8.581], [7.258, 7.37, 11.16], [4.912, 10.109, 15.992], [10.178, 6.721, 10.786], [9.959, 5.845, 7.748], [2.048, 3.235, 6.606], [10.509, 8.281, 10.851], [10.395, 0.1, 8.143], [6.882, 7.012, 9.601], [1.39, 3.783, 9.133], [3.802, 5.15, 5.974], [2.826, 7.611, 10.336], [4.432, 9.755, 9.874], [8.996, 0.065, 7.281], [3.405, 4.678, 15.312], [4.09, 3.494, 14.435], [0.916, 9.347, 7.882], [6.874, 4.078, 13.909], [6.349, 2.786, 10.488], [7.431, 8.9, 11.543], [6.688, 1.162, 6.394], [0.991, 6.054, 11.589], [2.917, 7.122, 7.49], [8.712, 6.583, 11.476], [3.975, 10.587, 20.547], [1.456, 3.646, 19.65], [9.123, 10.337, 19.561], [6.677, 0.43, 24.453], [5.752, 8.519, 16.94], [1.474, 5.701, 17.442], [8.607, 6.206, 22.813], [9.145, 7.696, 20.769], [1.346, 0.802, 20.32], [9.871, 4.166, 22.072], [6.14, 0.206, 13.871], [9.059, 2.42, 15.617], [0.601, 7.927, 16.448], [4.124, 8.763, 12.201], [9.058, 10.261, 17.637], [5.574, 6.151, 19.4], [0.164, 2.458, 20.94], [5.205, 6.006, 23.323], [0.279, 9.826, 16.373], [5.487, 2.47, 21.56], [5.71, 4.435, 18.437], [3.517, 9.598, 23.281], [1.906, 6.81, 19.432], [10.264, 6.07, 21.668], [7.544, 7.784, 22.107], [7.535, 5.345, 19.943], [2.501, 0.212, 14.701], [6.459, 1.992, 19.644], [6.589, 5.008, 24.297], [0.049, 5.937, 19.598], [0.309, 7.707, 22.577], [5.437, 10.049, 23.263], [8.677, 6.767, 19.075], [6.747, 8.519, 20.326], [7.351, 2.873, 22.364], [5.821, 6.422, 21.463], [4.675, 9.22, 18.59], [3.086, 7.965, 20.679], [1.929, 2.669, 22.198], [9.805, 7.012, 15.116], [2.681, 0.741, 22.026], [6.003, 8.077, 23.433], [6.976, 7.09, 17.997], [8.182, 6.442, 16.107], [7.434, 2.518, 17.017], [6.322, 0.462, 21.646], [4.563, 4.293, 22.3], [9.444, 3.091, 19.369], [3.45, 6.738, 23.825], [2.87, 4.167, 21.189], [3.545, 5.555, 19.599], [7.473, 3.492, 18.78], [8.486, 9.464, 22.724], [9.83, 0.998, 22.168], [10.048, 1.607, 17.208], [8.842, 2.593, 24.402], [2.286, 7.999, 17.752], [1.778, 5.832, 21.791], [4.397, 1.484, 22.85], [3.104, 6.312, 16.385], [8.289, 0.383, 15.64], [8.119, 1.122, 23.284], [8.812, 1.777, 12.06], [10.182, 9.569, 21.297], [8.243, 4.249, 23.498], [1.707, 2.975, 16.823], [3.977, 2.753, 20.322], [4.697, 6.841, 17.343], [2.4, 7.865, 22.581], [1.396, 9.796, 22.329], [2.664, 9.756, 19.235], [0.28, 3.983, 17.924], [6.958, 10.149, 17.724], [6.41, 0.687, 11.449], [7.182, 5.195, 15.011], [8.443, 9.251, 13.811], [2.628, 0.542, 17.719], [0.907, 8.673, 19.73], [1.976, 7.263, 15.126], [5.307, 4.088, 13.555], [6.052, 10.247, 19.713], [4.654, 7.848, 14.415], [6.364, 1.05, 15.738], [9.358, 8.05, 17.574], [3.802, 2.885, 18.013], [7.208, 8.089, 15.583], [0.928, 5.045, 14.109], [4.188, 10.03, 14.055], [2.948, 3.124, 13.308], [8.882, 5.211, 17.696], [1.481, 1.064, 16.2], [7.337, 2.614, 14.446]]}, "run_times": ["melt and quench of 2 cells with the learned potential PET-MAD, 64 runs (164 atoms): 3,184 to 4,962 s each on 4 vCPUs (AMD EPYC, Intel Xeon).", "r²SCAN relaxation, 128 runs (164 atoms): 120 to 1,260 s each on 16 vCPUs (AMD EPYC, Intel Xeon).", "HSE06 single point, 4 runs (164 atoms): 461 to 1,024 s each on 16 vCPUs (AMD EPYC, Intel Xeon)."]}